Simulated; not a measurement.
{"formula": "YSc2PdO", "space_group": "P4/mmm", "property": "magnetic ground state among collinear orders", "method": {"name": "r²SCAN", "program": "dft", "known_error": "On metals with no moment on V to Ni or in an f shell in our tests, it told rightly whether a magnet has a net moment or is an antiferromagnet in 4 of 7, gave moments to 7 of 18 that have no magnetic order, and made weak magnets' moments several times too large. Its competing phases and elements may have used any of our builds. Put on one zero, their energies agreed within 0.13 meV per atom in nine of ten, but about one magnetic run in fifty ended in another state."}, "notes": ["The moments are spins alone, and a site's is that within a sphere whose radius is about 0.4 of its atom's shortest bond.", "The polarisation is averaged over about 0.1 eV."], "caution": "Some of these results are doubtful; see the notes after them.", "structure": {"cell": {"a": 4.317, "c": 4.769}, "sites": [["Y", "1a", 0, 0, 0], ["Sc", "2e", 0, 0.5, 0.5], ["Pd", "1c", 0.5, 0.5, 0], ["O", "1b", 0, 0, 0.5]], "relaxed_in": "r²SCAN", "starting_structure": "a calculated one from the Alexandria database"}, "values": {"magnetic_order": "ferromagnetic", "kind_of_order_is_decided_in_this_method": false, "net_moment_μB_per_formula_unit": 0.66, "magnetisation_T": 0.087, "site_moments_μB": {"Y": 0.05, "Sc": 0.1}, "spin_polarisation_at_fermi_level_percent": 1, "list_of_orders": [{"order": "parallel spins", "energy_meV_per_magnetic_atom": 0}, {"order": "no moments", "energy_meV_per_magnetic_atom": 4.3}]}, "ground_state": {"method": "r²SCAN", "program": "dft", "energy_above_hull_meV_per_atom": 113}, "notes_on_the_results": {"notes": ["By their coarse meshes of k-points, the list's energies can be several meV off.", "The magnetic order is undecided, since the lowest states are too close to rank with confidence. One of them has no moments, and the values are for another. The pairs that O bridges at over 140° are Sc–O–Sc at 4.32 Å (180°). DFT often gives a metal weak moments that the real one lacks, so this one's may not be real.", "This is the lowest state found from eight collinear starts. The list's distances and energies, per Sc, are from rougher runs with fewer k-points, on the structure relaxed from parallel spins. With the two compared states relaxed and with the full k-points, the best other state lies 1.4 meV per Sc higher."]}}